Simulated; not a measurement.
{"formula": "Sr4Au5Zn2", "space_group": "P2/m", "property": "Bader charges", "method": {"name": "r²SCAN, with Bader's analysis of the density", "program": "our DFT code", "known_error": "In our tests on over 100 crystals, our DFT code's and VASP's mean charges of an element differed by 0.01 e in the median, and by about 0.3 e at most, in perchlorates, where our DFT code's match a calculation with all the electrons."}, "notes": ["Sites are numbered by element in the order of the structure's list, and are given only where an element's atoms differ by 0.05 e or more.", "A Bader charge is not an oxidation state: in a salt it's usually smaller, and in an alloy it also counts how the atoms share the space.", "Our own script averages the atoms' charges, and gives any maximum of the density on a bond between two like atoms of a non-metal or metalloid to those atoms.", "Electrons between the atoms, as in an electride, count as an atom's unless the density has a maximum there.", "The values leave out spin–orbit coupling."], "structure": {"cell": {"a": 7.734, "b": 4.162, "c": 8.947, "beta": 93.08}, "sites": [["Sr", "2m", 0.2131, 0, 0.3523], ["Sr", "2m", 0.2706, 0, 0.8687], ["Au", "1b", 0, 0.5, 0], ["Au", "2n", 0.1126, 0.5, 0.6248], ["Au", "2n", 0.3831, 0.5, 0.1247], ["Zn", "2n", 0.4405, 0.5, 0.6243]], "relaxed_in": "r²SCAN", "starting_structure": "a calculated one from the Alexandria database"}, "values": {"mean_charges_e": {"Sr": 1.42, "Au": -1.05, "Zn": -0.2}, "charges_of_unlike_sites_e": {"Au1": -0.92, "Au2": -1.1, "Au3": -1.07}, "mean_basin_volumes_Å3": {"Sr": 19.6, "Au": 32.7, "Zn": 22.9}}, "ground_state": {"method": "r²SCAN", "program": "our DFT code", "energy_above_hull_meV_per_atom": 58, "magnetic_order": "none"}, "run_times": {"this_property": ["Our DFT code, r²SCAN single point with Bader charges (11 atoms, 320 k-points): 52 s on 16 vCPUs (Intel Xeon)."]}}